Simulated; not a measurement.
{"what": "Modifying a surface, as before an etch: added O, on bare Pd(111)", "coverage": "4 O atoms in the cell, which is 5.1 per nm², or 1/3 for each (1×1) cell of the unreconstructed face", "series": "The coverage changes, through 1, 3, 4, 6, 9, 12 and 18 in the cell.", "method": "Plane-wave PAW DFT in our DFT code, with a smooth cutoff centred on 570 eV, a shifted 4×4 mesh, a dipole correction, and Gaussian smearing of 0.2 eV, extrapolated to zero. Slabs and gases were relaxed in r²SCAN+rVV10. RPBE and rev-vdW-DF2 are single points on the r²SCAN+rVV10 structures and lattice, and of those only rev-vdW-DF2 has dispersion. The cell keeps the untreated lattice, so a modified layer can be strained. Energies have no zero-point, thermal or spin–orbit terms, and none is a barrier. Each slab's energy had a search for lower electronic states, spin-polarised ones included. Each gas is the lowest of a few shapes, in each functional's own lowest spin, which needn't be the measured ground state.", "starting_surface": "Pd₆₀, over 78.6 Å². The slab was cut from the bulk crystal, with 5 atomic layers. The lowest 2 are held at the bulk's places.", "search": "Basin hopping with short anneals, on the learned potentials PET-MAD-XS and PET-MAD-S (1.6), which have no spin, tried 8,382 structures, with the added atoms on the surface, in its bonds and beneath it. From the lowest, 200 more were tried on another learned potential. The lowest structures on like materials and with other added elements were also tried here, first on a learned potential. The surface's own atoms could move, but none was added or lost. A structure didn't count if a molecule had come off, if two like added atoms had bonded, if one lay among the held atoms, or if it stood over 6 Å above the starting top. DFT calculated 19 of them and relaxed 2, with PET-MAD-S choosing the optimiser's steps. The lowest in this cell needn't be the real surface's form, nor one that it can reach.", "known_errors": "This kind's check against measurements passed for structures, and missed for energies and levels. In r²SCAN+rVV10, 25 bond lengths of adatoms on metals, Si and Ge were off by a mean 1.3% (0.03 Å), and the commonest site was right in all 30 layers, though for I on Ni(100) the lowest structure was a rebuilt one, and not the measured overlayer. It overbound H, O, Cl and I on metals by a mean 12% of the bond to the free atom (0.41 eV in 14 cases, against a mark of 8%), and by 28% in the four with a halogen. On those 14, rev-vdW-DF2 erred by 12% and RPBE by 5%. They take the lowest calculated coverage, which can be below the measured one. In r²SCAN+rVV10, eight changes of a work function, ionisation energy or electron affinity were off by a mean 38% (0.51 eV, against a mark of 25%), and 11 of 12 measured signs were right. The largest error was 87% (2.6 eV), for O on diamond, where the search found a rebuilt layer that the real surface needn't have. Against nine measured enthalpies of reactions among main-group gases, the bare electronic energies were off by a mean 2% (0.16 eV) in r²SCAN+rVV10, 8% in RPBE, 5% in rev-vdW-DF2 and 2% in HSE06. Against four of tungsten's fluorides, which also lack spin–orbit coupling, r²SCAN+rVV10 overbound by a mean 7% (0.9 eV). Removal energies haven't been checked against measurements, and aren't etch rates. They can jump by several eV between coverages, with how well the hole heals. Of about 1,600 whose remaining atoms another calculation also reached, a fifth were over 10% lower with the rest in its lowest known form. RPBE's removal energies can be far below the others'. In one test each on Si, TiN and HfO₂, relaxing the slabs in RPBE at its own volume raised them by 1, 5 and 19% (up to 0.65 eV), which closed under a fifth of that difference. A second search, twice as hard and from another seed, ended over 0.05 eV a cell above or below the first in 3 of 78 plain overlayers, and in 33 of 76 rebuilt layers. Those 33 differed by a median 3% of the mean reaction energy (0.04 eV), and four by over 10%. On the same structures and one k-point, VASP differed from our DFT code by a mean 0.7% in both 173 reaction energies (0.01 eV) and 100 removal energies (0.03 eV). Lower structures can still have been missed. A rebuilt layer's shift of levels depends on the structure that its search ended in, which all the methods share. In 76 such layers a second search moved it by a mean 22% (0.24 eV) in r²SCAN+rVV10, and by up to 2 eV, with a change of sign. It moved 78 plain overlayers' shifts by a mean 4%, and seven of those by 0.05 to 0.5 eV.", "doubts": ["Some of these results are doubtful; see the notes after them."], "lowest_structure_in_r²SCAN+rVV10": "Back bonds broken in the cell: 3. Added atoms that lie beneath a neighbour: 1.", "reaction_energies_eV (negative is downhill)": [{"reaction": "1/2 O₂(g) → O(surface)", "mean_from_the_starting_surface": {"r²SCAN+rVV10": -1.32, "RPBE": -0.75, "rev-vdW-DF2": -1.29}, "methods_on_its_sign": "they agree", "mean_from_3_to_4_in_the_cell": {"r²SCAN+rVV10": -1.12, "RPBE": -0.37, "rev-vdW-DF2": -0.94}}, {"reaction": "O(g) → O(surface)", "mean_from_the_starting_surface": {"r²SCAN+rVV10": -4.15, "RPBE": -3.64, "rev-vdW-DF2": -4.37}, "methods_on_its_sign": "they agree"}, {"reaction": "H₂O(g) → O(surface) + H₂(g)", "mean_from_the_starting_surface": {"r²SCAN+rVV10": 1.17, "RPBE": 1.61, "rev-vdW-DF2": 1.14}, "methods_on_its_sign": "they agree"}], "taking_off_an_atom": {"about": "The energy to take one atom of the surface into the gas, alone or with ligands from within 5 Å. PET-MAD-S ranked up to 12 unlike atoms that have enough within that reach, mostly with only their own and the nearest others, and DFT relaxed what the easiest of those left behind. That had no further search, so each value is an upper bound on its reaction's energy in this cell. A lone atom was taken from a modified site. Bonds and moves are net changes, since a like atom can drop into the hole. Only these products were tried.", "from_this_surface": [{"leaves_as": "Pd(g)", "its_unpaired_electrons_in_r²SCAN+rVV10": 0, "energy_eV": {"r²SCAN+rVV10": 5.4, "RPBE": 3.52, "rev-vdW-DF2": 4.78}, "methods_on_the_sign": "they agree", "bonds_cut": {"Pd–Pd": 4, "Pd–O": 2}, "atoms_tried": 2, "largest_move_of_the_rest_Å": 0.38, "doubts": ["Some of these results are doubtful; see the notes after them."], "notes_on_the_results": {"doubts": ["It's magnetic in r²SCAN+rVV10 (17.7 μB over all atoms) but hardly or not at all in RPBE, so that may be r²SCAN's known excess of magnetism.", "In r²SCAN+rVV10 the program warned of: unconfirmed state.", "In RPBE the program warned of: unconfirmed state.", "In rev-vdW-DF2 the program warned of: unconfirmed state."]}}, {"leaves_as": "PdO(g)", "its_unpaired_electrons_in_r²SCAN+rVV10": 2, "energy_eV": {"r²SCAN+rVV10": 6.14, "RPBE": 4.13, "rev-vdW-DF2": 5.62}, "methods_on_the_sign": "they agree", "bonds_cut": {"Pd–Pd": 4, "Pd–O": 3}, "its_ligands": "It had 1 of its 1 ligand already.", "atoms_tried": 3, "largest_move_of_the_rest_Å": 0.38, "doubts": ["Some of these results are doubtful; see the notes after them."], "notes_on_the_results": {"doubts": ["It's magnetic in r²SCAN+rVV10 (18.7 μB over all atoms) but hardly or not at all in RPBE, so that may be r²SCAN's known excess of magnetism.", "In r²SCAN+rVV10 the program warned of: unconfirmed state.", "In RPBE the program warned of: unconfirmed state.", "In rev-vdW-DF2 the program warned of: unconfirmed state."]}}], "from_the_starting_surface": [{"leaves_as": "Pd(g)", "its_unpaired_electrons_in_r²SCAN+rVV10": 0, "energy_eV": {"r²SCAN+rVV10": 5.48, "RPBE": 3.9, "rev-vdW-DF2": 4.99}, "methods_on_the_sign": "they agree", "bonds_cut": {"Pd–Pd": 9}, "atoms_tried": 1, "largest_move_of_the_rest_Å": 0.06, "doubts": ["Some of these results are doubtful; see the notes after them."], "notes_on_the_results": {"doubts": ["It's magnetic in r²SCAN+rVV10 (23.8 μB over all atoms) but hardly or not at all in RPBE, so that may be r²SCAN's known excess of magnetism.", "In r²SCAN+rVV10 the program warned of: unconfirmed state.", "In RPBE the program warned of: unconfirmed state.", "In rev-vdW-DF2 the program warned of: unconfirmed state."]}}]}, "the_modified_layer": {"about": "All in r²SCAN+rVV10, as means over each group. For the surface's own atoms, two numbers are the values before and after the modification. Bonds are judged by distance. A back bond joins two of the starting surface's atoms, other than H and terminal groups, and counts as broken once it's 25% longer or another atom has gone into it. ICOHP (more negative for a stronger covalent bond, and not a bond energy) and the bond order ICOBI come from our DFT code's own, still provisional projection, and compare only between bonds of the same elements. Bader's charges are left out where their basins are in doubt. Löwdin's depend on the projection, and show only trends.", "added_atoms": [{"atoms": "3 O, bonded to 3 Pd", "height_over_those_Å": 1.14, "Bader_charge_e": -0.75, "Löwdin_charge_e": -0.64, "O–Pd": {"length_Å": 1.965, "ICOHP_eV": -3.22, "ICOBI": 0.44}}, {"atoms": "1 O, bonded to 4 Pd, with at least one of those over 0.6 Å above it", "height_over_those_Å": -0.14, "Bader_charge_e": -0.88, "Löwdin_charge_e": -0.68, "O–Pd": {"length_Å": 1.946, "range_Å": [1.93, 1.98], "ICOHP_eV": -3.06, "ICOBI": 0.35}}], "lowest_and_highest_added_atom_over_the_starting_top_Å": [-0.4, 1.31], "mean_distance_to_the_nearest_like_added_atom_Å": {"O": 3.87}, "the_surface's_atoms": [{"atoms": "7 Pd, bonded to 1 O of the added atoms", "rise_Å": 0.02, "Bader_charge_e": [-0.03, 0.24], "change_of_Löwdin_charge_e": 0.25, "size_of_the_Hirshfeld_moment_μB": [0.36, 0.07], "back_bonds_an_atom": {"before": 9.4, "kept": 9.0, "broken": 0.4}, "kept_back_bonds": {"to": "Pd", "length_Å": [2.753, 2.737], "ICOHP_eV": [-0.91, -0.85], "ICOBI": [0.167, 0.154]}}, {"atoms": "3 Pd, bonded to 2 O of the added atoms", "rise_Å": 0.44, "Bader_charge_e": [-0.04, 0.49], "change_of_Löwdin_charge_e": 0.43, "size_of_the_Hirshfeld_moment_μB": [0.35, 0], "back_bonds_an_atom": {"before": 9.0, "kept": 8.0, "broken": 1.0}, "kept_back_bonds": {"to": "Pd", "length_Å": [2.753, 2.892], "ICOHP_eV": [-0.92, -0.53], "ICOBI": [0.173, 0.117]}}], "broken_back_bonds_in_the_cell": 3, "the_cell's_net_and_summed_absolute_moments_μB": {"before": [24.22, 24.2], "after": [17.79, 17.8], "note": "9.3 of that last sum lies on the held atoms at the slab's back, and not in the modified layer."}}, "levels_eV": {"work_function_before_and_after": {"r²SCAN+rVV10": [5.26, 5.84], "RPBE": [5.03, 5.5], "rev-vdW-DF2": [5.5, 5.95]}, "its_change": {"r²SCAN+rVV10": 0.58, "RPBE": 0.48, "rev-vdW-DF2": 0.45}}, "other_structures": {"others_that_r²SCAN+rVV10_relaxed_to_within_0.01_to_0.2_eV_a_cell": 1, "some_with_other_sites_or_bonds (which needn't be the next lowest)": [{"r²SCAN+rVV10_energy_above_this_one_eV_a_cell": 0.19, "added_atoms": "4 O bonded to 3 Pd, in an fcc hollow. Broken bonds of the surface's own: 0."}]}, "structure": {"about": "Relaxed in r²SCAN+rVV10, in Cartesian Å, and without its 36 deepest atoms.", "cell": [[9.529, 0.0, 0.0], [-4.765, 8.253, 0.0], [0.0, 0.0, 28.0]], "added": ["O 6.85 1.38 12.29", "O -2.23 6.62 12.29", "O 2.53 4.38 12.29", "O 0.80 1.38 10.58"], "others": ["Pd -3.10 8.12 11.42", "Pd 1.67 2.89 11.42", "Pd 8.58 1.38 11.42", "Pd 1.50 8.23 11.02", "Pd 6.27 2.78 11.02", "Pd 6.38 5.42 11.02", "Pd 1.61 5.59 11.02", "Pd -0.73 6.82 11.02", "Pd 4.04 4.19 11.02", "Pd 3.99 6.91 10.97", "Pd -0.77 4.10 10.97", "Pd 3.93 1.38 10.97", "Pd 5.56 4.13 8.81", "Pd 0.79 6.88 8.81", "Pd 7.94 0.02 8.76", "Pd -3.96 6.88 8.76", "Pd 7.94 2.74 8.76", "Pd 0.81 4.12 8.76", "Pd 3.16 2.76 8.76", "Pd -1.60 8.25 8.76", "Pd 5.54 1.38 8.71", "Pd -1.58 5.49 8.71", "Pd 3.19 5.52 8.71", "Pd 0.79 1.38 8.60"]}, "second_code": {"method": "r²SCAN+rVV10 single points on the same structures, in our DFT code and in VASP (600 eV), in eV. Both use one k-point, so they compare the codes and aren't converged values.", "1/2 O₂(g) → O(surface)": {"our DFT code": -1.32, "VASP": -1.33}}, "notes_on_the_results": {"doubts": ["It's magnetic in r²SCAN+rVV10 (17.8 μB over all atoms) but hardly or not at all in RPBE, so that may be r²SCAN's known excess of magnetism.", "In r²SCAN+rVV10 the program warned of: unconfirmed state.", "In RPBE the program warned of: unconfirmed state.", "In rev-vdW-DF2 the program warned of: unconfirmed state.", "Of the starting surface: It's magnetic in r²SCAN+rVV10 (24.2 μB over all atoms) but hardly or not at all in RPBE, so that may be r²SCAN's known excess of magnetism."]}, "run_times": ["r²SCAN+rVV10 relaxation of the starting surface in our DFT code, with other functionals' single points (60 atoms): 1,795 s on 16 vCPUs (AMD EPYC).", "r²SCAN+rVV10 relaxations of a gas in our DFT code, with other functionals' single points, 6 runs (1 to 3 atoms): 29 to 807 s each on 8 vCPUs (AMD EPYC).", "relaxations with the treatment undone, on the learned potential PET-MAD-S (1.6): 27 s on 32 vCPUs (Intel Xeon).", "r²SCAN+rVV10 relaxations of the surfaces that products leave behind, in our DFT code, with other functionals' single points, 2 runs (59 to 62 atoms): 1,076 to 3,737 s each on 32 vCPUs (AMD EPYC, Intel Xeon).", "basin hopping on the learned potentials PET-MAD-XS and PET-MAD-S (1.6), 2 runs (64 atoms): 584 to 702 s each on 16 vCPUs (AMD EPYC, Intel Xeon).", "relaxations with a learned potential, and not DFT, 3 runs (64 atoms): 1 to 12 s each on one shared H100.", "r²SCAN+rVV10 relaxations of a coverage's candidates in our DFT code, with other functionals' single points (64 atoms): 3,789 s on 32 vCPUs (AMD EPYC).", "single point with r²SCAN+rVV10 in our DFT code, 2 runs (60 to 64 atoms): 304 to 563 s each on 16 vCPUs (AMD EPYC, Intel Xeon 6975P-C)."]}